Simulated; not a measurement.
{"formula": "Cs3Sb2Cl9", "space_group": "P-3m1", "property": "the band gap in the modified Becke–Johnson potential, a semilocal stand-in for a hybrid", "method": {"name": "the mBJ potential, starting from the crystal as relaxed in r²SCAN+rVV10", "program": "VASP 6.6.1", "run_in": "mBJ", "in_general": "Tran and Blaha's potential (2009) is made for gaps. It is self-consistent on the ground state's structure and magnetic order, without spin–orbit coupling. In our tests against measured gaps, it erred by 0.2 eV without bias for 29 common s–p semiconductors, where r²SCAN was 0.55 too low. mBJ averaged 0.7 too low for wide-gap insulators, 0.4 for empty d shells and 1.3 for copper(I). Open d shells can be far off. VASP gives the potential and its levels, and our own scripts find the band edges.", "caveats": ["The authors of mBJ fitted its two parameters to the measured band gaps of 23 solids, and this crystal may have been among them."]}, "structure": {"cell": {"a": 7.497, "c": 9.232}, "sites": [["Cs", "1a", 0, 0, 0], ["Cs", "2d", "1/3", "2/3", 0.3311], ["Sb", "2d", "1/3", "2/3", 0.8094], ["Cl", "3e", 0.5, 0, 0], ["Cl", "6i", 0.1714, 0.8286, 0.6611]], "relaxed_in": "r²SCAN+rVV10", "starting_structure": "a measured one from the Crystallography Open Database"}, "values": {"band_gap_in_mBJ_in_eV": 2.8, "excess_of_the_least_direct_gap_over_the_band_gap_in_mBJ_in_eV": 0.17}, "notes_on_the_results": {"notes": ["Band gap in mBJ, by VASP, on the structure that r²SCAN+rVV10 gave: 2.80 eV, indirect, from Γ to A. The least direct gap is 2.97 eV, at Γ.", "The potential's strength c, which follows from the cell's mean of |∇ρ|/ρ, is 1.34. Becke and Johnson's own potential has c = 1.", "Band gap in r²SCAN+rVV10 itself, by our DFT code in the ground state: 2.44 eV, indirect, from Γ to a point near k = (0, 0.17, 0.42). Here k is in the reciprocal axes of the conventional cell."]}, "run_times": {"this_calculation": ["VASP, mBJ ground state and band-edge search (14 atoms, 18 k-points): 3.3 min on 16 vCPUs (AMD EPYC)."]}}